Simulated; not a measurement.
{"formula": "RaCuScS3", "space_group": "Cmcm", "property": "electric field gradients and quadrupole couplings", "method": {"name": "r²SCAN", "program": "dft", "known_error": "In our tests on 74 crystals, 83 quadrupole couplings of various elements lay typically 10% from the measured ones, and within 25% four times in five, though small ones can be far off."}, "notes": ["The gradients are for atoms at rest. Vzz is the tensor's principal value of largest size. A coupling is the size of eQVzz/h, for the isotope's tabulated quadrupole moment Q (Stone, IAEA, INDC(NDS)-0833, 2021). A site's number counts its element's sites in the structure's order.", "We haven't compared a gradient at Ra with measurement, so the known error doesn't cover it.", "The values leave out spin–orbit coupling.", "The remaining notes are on the crystal's structure and ground state.", "Nearly all the compounds of Ra from which the hull is built are copies of like elements' compounds, so a missing competing phase is likelier than usual.", "r²SCAN puts Cu's and Ag's filled d levels too high, so such a compound's gap is typically 0.6 to 1.1 eV too narrow, and can close."], "structure": {"cell": {"a": 3.924, "b": 13.778, "c": 9.857}, "sites": [["Ra", "4c", 0, 0.2572, 0.25], ["Cu", "4c", 0, 0.5341, 0.25], ["Sc", "4a", 0, 0, 0], ["S", "4c", 0, 0.9417, 0.25], ["S", "8f", 0, 0.3764, 0.5529]], "relaxed_in": "r²SCAN", "starting_structure": "a guess, made by putting other elements into another crystal's structure, with its cell estimated from like compounds, by learned potentials and a fit to DFT's volumes"}, "values": {"sites": {"Ra": {"Vzz_1e21_V_per_m2": 18.3, "asymmetry": 0.46}, "Cu": {"Vzz_1e21_V_per_m2": -0.74, "asymmetry": 0.14, "Vzz_axis": "along c", "isotope": "63Cu", "quadrupole_coupling_size_MHz": 3.92, "highest_NQR_line_MHz": 1.97}, "Sc": {"Vzz_1e21_V_per_m2": 1.02, "asymmetry": 0.37, "isotope": "45Sc", "quadrupole_coupling_size_MHz": 5.41, "highest_NQR_line_MHz": 1.14}, "S1": {"Vzz_1e21_V_per_m2": 2.6, "asymmetry": 0.64, "isotope": "33S", "quadrupole_coupling_size_MHz": 4.36, "highest_NQR_line_MHz": 2.32}, "S2": {"Vzz_1e21_V_per_m2": 2.79, "asymmetry": 0.48, "isotope": "33S", "quadrupole_coupling_size_MHz": 4.68, "highest_NQR_line_MHz": 2.43}}}, "ground_state": {"method": "r²SCAN", "program": "dft", "energy_above_hull_meV_per_atom": 0, "magnetic_order": "none"}, "notes_on_the_results": {"notes": ["By Löwdin's projections, Cu's d orbitals hold 9.76 electrons, and dxy + dx²−y² − (dxz + dyz)/2 − dz² is +0.02, with z along the axis of Vzz. These counts move charge from anions to cations, so they compare only between sites with like neighbours, and to about 0.03 electron. A positive imbalance makes Vzz more positive, but uneven p orbitals, which aren't counted, often outweigh it."]}, "run_times": {"this_property": ["r²SCAN single point with electric field gradients (12 atoms, 144 k-points): 36 s on 4 vCPUs (Intel Xeon).", "r²SCAN single point (12 atoms, 144 k-points): 17 s on 4 vCPUs (AMD EPYC).", "Together these used 3.5 vCPU-minutes."]}}